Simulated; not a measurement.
{"step": "Al(CH3)3* → Al(CH3)2* + CH3*", "covered_by": "iPr-amd*, 2 in the cell, or 1.2 a nm²", "abbreviations": {"iPr-amd": "N,N'-diisopropylacetamidinate, C8H17N2"}, "face": "NiAl(110)", "about": "Part of a network of reactions for the thermal atomic layer deposition of NiAl on itself. The slab was cut from the crystal at rev-vdW-DF2's lattice (a = 2.881 Å), and is 6.2 Å thick, with its lowest 50% of atoms held and Al and Ni outermost. In rev-vdW-DF2 it had the lowest surface energy of 8 endings of 5 low-index faces that aren't polar, each in its smallest cell, at chemical potentials midway between those of the film's equilibria with its two neighbouring solids. In rev-vdW-DF2's tests of this slab with Cl, CO and an adatom, a finer k-mesh than the energies' moved an energy of adsorption by up to 0.02 eV (1.2%), a wider cell (where the site was the same) by 0.01 eV (1.1%), and more held layers by 0.04 eV (2.9%), where the percentages are of those energies' mean size.", "method": "Plane-wave PAW DFT in our DFT code. rev-vdW-DF2 made the structures and vibrations, from starts that learned potentials proposed, and r²SCAN+rVV10, optB88-vdW and RPBE are single points on those structures. optB88-vdW is close kin to rev-vdW-DF2, so their agreement shows little. RPBE has no dispersion, so it binds large fragments too weakly, to the slab and to each other. A star marks what is adsorbed. Energies are electronic, with no zero-point energy unless they say so. PET-MAD ran with D3 dispersion. The slab is Al56Ni56, with its lowest 56 atoms held, in a cell of 1.64 nm² by 25 Å, with a dipole correction. Its k-mesh is 2×2 shifted for structures and 3×3 for energies, which are extrapolated from a Gaussian smearing of 0.2 eV. Each energy had a search for lower electronic states. rev-vdW-DF2's also tested for a magnet, and the other methods have spin only where it found one. In a bond or a structure the slab's atoms are marked (s) and the layer's (l), and z is from the slab's highest atom under the layer alone. Atoms count as bonded within 1.22 times the sum of their covalent radii plus 0.1 Å, and hollows of different stacking aren't told apart. Wavenumbers are with the slab held still, so by the reduced mass the stretch of a bond to one of its atoms is too low, by up to about half where that atom is much the lighter. The layer is held still too, so the stretch of a heavy atom's bond to one of its light atoms can be several times too low. The layer's copies are spectators, and whatever the equation names is added to them. Every structure has that same count, which stay whole on the slab but are arranged anew, and its energy is taken against the layer alone, as its own search arranged it, which needn't be the lowest way. What is added can squeeze the spectators into the rest of a small cell, which can cost more than on a wide face at this coverage. Only a metal atom that is added, bare or in a complex, may bond to spectators, and not if one of its ligands is their like. Any other bond to one counts as another species, and so as another step. Whether such a layer would form, or last at a process's temperature, isn't tested here. Each reactant and product is at its lowest found, in a cell of its own with the whole layer. But Al(CH3)3* was sought by landing the free molecule, so a lower form may lie behind a barrier. A path may pass through such a form, and the values still count from the given one.", "the_layer_alone_in_rev-vdW-DF2": {"copies_by_their_bonds": {"N to 1 Al (×2)": 2}}, "search": "The learned potential PET-MAD began 18 scans and 40 guesses with the bonds half made, tried tops in 64 further arrangements of the spectators, and refined the lowest. DFT tried 3 of its lowest paths, and a lower one may exist. Moves between sites, of the spectators too, are taken to be faster than the step.", "known_errors": ["Against 15 barriers of small molecules on Ru, Rh, Ir and NiAl, derived from measurements (three are those of functionals that match molecular beams, one of them RPBE), the mean absolute error was 0.41 eV (46% of the mean size) in rev-vdW-DF2, 0.50 (55%) in r²SCAN+rVV10, 0.35 (39%) in optB88-vdW and 0.16 (18%) in RPBE. On average rev-vdW-DF2 put the 7 from the gas 0.56 eV (77%) too low, the 5 splittings on the surface 0.29 eV (31%) too low and the 3 recombinations 0.28 eV (22%) too high. In rev-vdW-DF2, 29 differences between them of over 0.2 eV (0.87 on average) were 58% off, and 86% had the right sign. So rev-vdW-DF2 missed our pass mark (0.2 eV and 25%, with differences under 50% off and 85% right in sign). RPBE met it. Trends between faces are barely tested. No measured case had a halogen, a precursor or a large ligand, or was on Mo or a silicide.", "In all 26 whole reactions that were checked against tabulated enthalpies (of metal halides, carbonyls and RuO₄), all four methods put the way from the gaseous precursor to the film too far uphill, by a mean 1.6 to 1.9 eV a molecule (47% to 57% of the mean size). Their spread doesn't show this error, and how it's shared among the steps is unknown.", "That check is of clean faces. Among spectators only two values were checked, water's binding among O on Ru and CO's barrier to burning among O on Rh (with 0.44 of a layer, against the measured 0.5), and the mean absolute error was 0.18 eV (20% of the mean size) in rev-vdW-DF2, 0.33 (37%) in r²SCAN+rVV10, 0.18 (21%) in optB88-vdW and 0.27 (30%) in RPBE. These are too few for a pass.", "A lower arrangement may exist. A fragment that is no step's reactant has seldom had such a start.", "Of 161 random states and tops on covered faces, a search twice as long from another seed found one lower by over 0.1 eV for 29 (18%), by 1.12 eV at most, and only a higher one for 25. It found one for 1 of the 2 that had none.", "In 14 random cases with no spin in the narrower cells, VASP's r²SCAN+rVV10 gave the saddles' heights over their two ends within 0.008 eV of this program's on average (1.0% of their mean size), and 0.04 eV at worst."], "outcome": "The top is a saddle that was converged on DFT's forces, with a negative curvature along its mode. DFT relaxations from its two sides gave the structures before and after it. Those could stop at 0.05 eV/Å, so either may be a shelf and no true minimum.", "top_above_the_reactants_eV": {"covered": {"rev-vdW-DF2": 0.14, "r²SCAN+rVV10": 0.02, "optB88-vdW": 0.31, "RPBE": 0.36, "range": "0.34 eV, 164% of their mean size (0.29 eV without RPBE)"}, "clean": {"rev-vdW-DF2": 0.13, "r²SCAN+rVV10": 0.06, "optB88-vdW": 0.21, "RPBE": 0.19}}, "top_above_the_free_molecule_eV": {"covered": {"rev-vdW-DF2": -0.38, "r²SCAN+rVV10": -0.73, "optB88-vdW": -0.3, "RPBE": 1.58, "range": "2.31 eV, 309% of their mean size (0.43 eV without RPBE)", "signs": "differ, but only by RPBE's"}, "clean": {"rev-vdW-DF2": -0.78, "r²SCAN+rVV10": -1.02, "optB88-vdW": -0.73, "RPBE": 0.24}}, "top_above_the_products_eV": {"covered": {"rev-vdW-DF2": 0.5, "r²SCAN+rVV10": 0.39, "optB88-vdW": 0.6, "RPBE": 1.01, "range": "0.62 eV, 99% of their mean size (0.21 eV without RPBE)"}, "clean": {"rev-vdW-DF2": 0.24, "r²SCAN+rVV10": 0.33, "optB88-vdW": 0.2, "RPBE": 0.27}}, "reaction_energy_eV": {"covered": {"rev-vdW-DF2": -0.35, "r²SCAN+rVV10": -0.37, "optB88-vdW": -0.29, "RPBE": -0.65, "range": "0.36 eV, 87% of their mean size (0.08 eV without RPBE)", "signs": "agree"}, "clean": {"rev-vdW-DF2": -0.11, "r²SCAN+rVV10": -0.26, "optB88-vdW": 0.0, "RPBE": -0.08}}, "rise_of_the_top_from_the_clean_face_eV": {"rev-vdW-DF2": 0.41, "r²SCAN+rVV10": 0.29, "optB88-vdW": 0.43, "RPBE": 1.35, "range": "1.06 eV, 171% of their mean size (0.14 eV without RPBE)", "signs": "agree"}, "entrance": "PET-MAD pressed the molecule through the layer onto the slab and lifted it off in several ways, and DFT relaxed only the highest point of the lowest one or two, with the height of its centre held and springs that keep its bonds from stretching far, which can raise it. A point whose layer then moved by over 0.8 Å is passed over, so the easiest way in may be lower. It lay 4.5 Å from the slab, and at -0.33 eV against the free molecule in rev-vdW-DF2. So no clear barrier over the gas was seen, but the potential may hide one further in. The layer moved by up to 0.6 Å in that relaxation, so a point further in may lie higher.", "rates": {"about": "By transition-state theory, at kT/h over the highest in free energy of the top and the two sides, with no tunnelling, diffusion or count of equivalent paths. Where two fragments meet, a constant is per site, and is to be multiplied by both coverages. The adsorbate's atoms vibrate harmonically on a rigid slab, with imaginary modes and those under 50 cm⁻¹ raised to that, which understates the entropy of what is loosely bound. They leave out the layer's own vibrations and the entropy of its arrangements.", "°C": [200, 300, 400], "forward": {"rev-vdW-DF2_zero_point_change_to_the_top_eV": -0.03, "rev-vdW-DF2_prefactor_over_the_top_at_300_°C_per_s": "7.9e+12", "log10_rate_constant_per_s": {"rev-vdW-DF2": [11.7, 11.9, 12.1], "r²SCAN+rVV10": [13.0, 13.0, 13.0], "optB88-vdW": [9.9, 10.4, 10.8], "RPBE": [9.4, 10.0, 10.5], "range": [3.6, 3.0, 2.5], "range_without_RPBE": [3.1, 2.6, 2.2]}}, "backward": {"rev-vdW-DF2_zero_point_change_to_the_top_eV": 0.01, "rev-vdW-DF2_prefactor_over_the_top_at_300_°C_per_s": "5.0e+12", "log10_rate_constant_per_s": {"rev-vdW-DF2": [7.3, 8.3, 8.9], "r²SCAN+rVV10": [8.4, 9.2, 9.7], "optB88-vdW": [6.2, 7.3, 8.1], "RPBE": [1.8, 3.7, 5.1], "range": [6.6, 5.5, 4.6], "range_without_RPBE": [2.2, 1.9, 1.6]}}, "from_the_gas": {"about": "Of an ideal gas that is trapped at every collision, and then either leaves or takes this step, on 15 sites a nm². It assumes a free way to where the path begins, which may be a ready hole in the layer, so the real chance may be orders of magnitude lower.", "collisions_per_site_and_s_at_10_Pa": [9500.0, 8600.0, 8000.0], "log10_chance_per_collision_if_the_way_in_is_free": {"rev-vdW-DF2": [-1.9, -2.4, -2.8], "r²SCAN+rVV10": [0.0, -0.1, -0.4], "optB88-vdW": [-2.7, -3.2, -3.4], "RPBE": [-22.8, -19.7, -17.5], "range": [22.8, 19.6, 17.1], "range_without_RPBE": [2.7, 3.1, 3.0]}}}, "in_rev-vdW-DF2": {"apart": {"Al(CH3)3*": "Al to 1 Al and 1 Ni; C to 1 Al", "Al(CH3)2*": "Al to 2 Al and 2 Ni", "CH3*": "C to 1 Al and 2 Ni"}, "along_the_path": {"before": {"eV_against_the_top_on_the_structures_mesh": -0.11, "parting_Al1–C2_Å": 2.29, "bonded": "Al to 2 Al and 2 Ni; C to 1 Ni"}, "top": {"eV_against_the_top_on_the_structures_mesh": 0.0, "parting_Al1–C2_Å": 3.06, "bonded": "Al to 2 Al and 2 Ni; C to 1 Ni"}, "after": {"eV_against_the_top_on_the_structures_mesh": -0.1, "parting_Al1–C2_Å": 3.91, "bonded": "Al to 1 Al and 1 Ni; C to 1 Al and 2 Ni"}}, "at_the_top": {"bonds_to_the_slab_Å": {"Al1–Ni(s)": [2.4, 2.77], "Al1–Al(s)": [2.97, 3.01], "C2–Ni(s)": [2.06]}, "own_bonds_Å": {"Al1–C6": 2.0, "Al1–C10": 2.0}, "bader_charge_e": 0.09, "bader_charges_e": {"Al1": 1.96, "C2": -0.35, "C6": -0.69, "C10": -0.69}, "work_function_eV": {"the_layer_alone": 3.48, "with_it": 3.53}, "wavenumbers_cm-1": "32 59 71 101 127 132 144 155 165 184 237 282 369 542 551 569 580 620 630 665 722 1151 1158 1179 1345 1385 1389 1393 1398 1405 2700 2894 2902 2917 2963 2965 2983 2991 2995", "to_the_nearest_spectators_Å": ["H4–H(l) 2.24", "H3–H(l) 2.31"], "structure_Å": "Al1 0.00 0.00 1.81; C2 2.59 1.63 1.59; H3 3.37 2.43 1.63; H4 1.79 2.03 2.24; H5 3.03 0.76 2.10; C6 0.96 -1.28 3.00; H7 1.59 -2.06 2.53; H8 0.19 -1.80 3.59; H9 1.59 -0.73 3.72; C10 -1.06 1.21 3.01; H11 -1.93 0.60 3.33; H12 -0.49 1.47 3.91; H13 -1.47 2.12 2.56; Al(s) -0.86 1.98 -0.29; Al(s) 1.55 -1.41 -0.30; Ni(s) 1.59 1.15 -0.15; Ni(s) -0.79 -0.49 -0.40; H(l) 0.41 3.52 3.18; H(l) 5.50 2.15 2.50"}}, "notes": ["Some of the clean face's values are from a cell of another width.", "In RPBE the reactant lies above the free molecule at this structure, so barriers and rates from that state mean little there."], "doubts": ["Some of these results are doubtful; see the notes after them."], "notes_on_the_results": {"doubts": ["On a rigid slab the saddle has no imaginary mode, so its lowest one is left out of the rates."]}, "run_times": ["a search for a fragment's layers with the learned potential PET-MAD (274 atoms): 4,321 s on 16 vCPUs (AMD EPYC).", "anneals by molecular dynamics, and relaxations with a learned potential, and not DFT (166 atoms): 145 s on one shared H100.", "relaxations with a learned potential, and not DFT (166 atoms): 3 s on one shared H100.", "rev-vdW-DF2 relaxation of a slab in our DFT code, 4 runs (166 atoms): 204 to 1,444 s each on 16 vCPUs (AMD EPYC, Intel Xeon).", "rev-vdW-DF2 single point on a slab in our DFT code, with a search for lower electronic states, 4 runs (166 to 179 atoms): 44 to 1,193 s each on 16 vCPUs (AMD EPYC, Intel Xeon).", "a search for a fragment's poses with the learned potential PET-MAD (125 atoms): 1,481 s on 16 vCPUs (Intel Xeon).", "a search for a step's saddles with the learned potential PET-MAD, 2 runs (125 to 179 atoms): 1,194 to 2,928 s each on 16 vCPUs (AMD EPYC).", "a search for a fragment's poses among spectators with the learned potential PET-MAD (179 atoms): 1,884 s on 16 vCPUs (Intel Xeon).", "rev-vdW-DF2 search for a saddle and its ends in our DFT code, with the learned potential PET-MAD choosing the steps (179 atoms): 1,027 s on 16 vCPUs (AMD EPYC).", "r²SCAN+rVV10 single point on a slab in our DFT code, with a search for lower electronic states, 2 runs (166 to 179 atoms): 416 to 763 s each on 16 vCPUs (Intel Xeon).", "optB88-vdW single point on a slab in our DFT code, with a search for lower electronic states, 2 runs (166 to 179 atoms): 57 to 241 s each on 16 vCPUs (AMD EPYC).", "RPBE single point on a slab in our DFT code, with a search for lower electronic states, 2 runs (166 to 179 atoms): 81 to 125 s each on 16 vCPUs (AMD EPYC, Intel Xeon).", "rev-vdW-DF2 force constants of an adsorbate by finite differences in our DFT code, 3 runs (179 atoms): 1,024 to 1,802 s each on 16 vCPUs (AMD EPYC, Intel Xeon)."]}